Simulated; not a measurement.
{"formula": "Ba2Hg3Sb2", "space_group": "C2/m", "property": "relaxed structure and formation energy", "method": {"name": "r²SCAN+rVV10", "program": "our DFT code"}, "notes": ["A learned potential took the relaxation's first steps, and DFT finished it. No distortion of lower symmetry was looked for, except any that an order of spins or orbitals brings, so the crystal may be unstable against one.", "The values with spin–orbit coupling rest on a further run, with no atom moved. All the others leave it out. In our tests on six compounds, our DFT code and VASP differed by 0.01 eV per atom on average in the coupling's effect on the formation energy.", "The hull is built from a list of measured and predicted phases of these elements, in the same method. Most of those were relaxed by a learned potential and then loosely by DFT, which in a few left the potential's cell as it was.", "A label such as Hg1 counts that element's sites, in the structure's order.", "The formation energy is relative to bcc Ba, solid Hg and rhombohedral Sb.", "Our list of phases has no other structure of this formula, so none was compared."], "caution": "Some of these results are doubtful; see the notes after them.", "structure": {"cell": {"a": 11.86, "b": 5.115, "c": 7.299, "beta": 96.88}, "sites": [["Ba", "4i", 0.3764, 0, 0.2412], ["Hg", "2a", 0, 0, 0], ["Hg", "4i", 0.1055, 0, 0.4276], ["Sb", "4i", 0.3237, 0, 0.7395]], "relaxed_in": "r²SCAN+rVV10", "before_relaxation": {"source": "a calculated one from the Open Quantum Materials Database", "space_group": "C2/m", "cell": {"a": 11.988, "b": 5.19, "c": 7.404, "beta": 97.1}, "sites": [["Ba", "4i", 0.3747, 0, 0.2408], ["Hg", "2a", 0, 0, 0], ["Hg", "4i", 0.1074, 0, 0.43], ["Sb", "4i", 0.3257, 0, 0.74]]}}, "values": {"formation_energy_eV_per_atom": -0.749, "energy_above_hull_meV_per_atom": 6, "cohesive_energy_eV_per_atom": 2.5, "band_gap_eV": 0.0, "states_at_fermi_level_per_eV_per_atom": 0.05, "unenhanced_sommerfeld_coefficient_mJ_per_K2_per_mol_of_atoms": 0.11, "density_g_per_cm3": 8.46, "volume_Å3_per_atom": 31.4, "magnetic_order": "none", "formation_energy_with_spin_orbit_eV_per_atom": -0.763, "band_gap_with_spin_orbit_eV": 0.0, "states_at_fermi_level_with_spin_orbit_per_eV_per_atom": 0.06, "dimensions_of_bonding": 3, "is_polar": false, "nearest_neighbours_Å": {"Hg–Hg": 2.83, "Hg–Sb": 3.0, "Ba–Sb": 3.5}, "neighbours": {"Ba": "5 Sb at 3.50 to 3.76 Å and 7 Hg at 3.51 to 3.86 Å", "Hg1": "2 Hg at 3.22 Å and 4 Ba at 3.52 Å", "Hg2": "2 Hg at 2.83 and 3.22 Å, 3 Sb (2 at 3.00 and 1 at 3.24 Å) and 5 Ba (2 at 3.51, 1 at 3.64 and 2 at 3.86 Å)", "Sb": "3 Hg (2 at 3.00 and 1 at 3.24 Å) and 5 Ba at 3.50 to 3.76 Å [2 more Hg at 3.68 Å]"}, "lowest_mixture_of_other_formulas": [{"formula": "BaHgSb", "space_group": "Imm2", "share_of_atoms": 0.667, "formation_energy_eV_per_atom": -0.879, "structure_is_by_analogy": true}, {"formula": "BaHg11", "space_group": "Pm-3m", "share_of_atoms": 0.191, "formation_energy_eV_per_atom": -0.208, "structure_is_from": "the Materials Project"}, {"formula": "Ba3Hg2Sb4", "space_group": "C2/m", "share_of_atoms": 0.143, "formation_energy_eV_per_atom": -0.904, "structure_is_by_analogy": true}], "energy_above_that_mixture_meV_per_atom": 6}, "notes_on_the_results": {"notes": ["The states at the Fermi level are averaged over about 0.1 eV. Its bands overlap so little that this average may be what gives it most of them, so they and the Sommerfeld coefficient are only rough.", "The relaxed crystal is itself among the listed phases, one from OQMD.", "No lower state came from starting with parallel spins.", "It has no gap, as the valence and conduction bands overlap, by at least 0.10 eV.", "With spin–orbit coupling it has no gap, as the valence and conduction bands overlap by at least 0.08 eV. Without it there is none, as they overlap by at least 0.10 eV. The two overlaps come from different k-points, so a change in them needn't all be the coupling's.", "Its bands, in r²SCAN+rVV10, touch or overlap only slightly, and that functional can close a real gap."], "on_the_method": {"known_error": "On compounds with a large volume per atom in our tests, it missed measured formation enthalpies by 0.06 eV per atom and volumes by 1.7% on average. Its competing phases and elements may have used any of our builds. Put on one zero, their energies agreed within 0.13 meV per atom in nine of ten, but about one magnetic run in fifty ended in another state."}}, "run_times": {"relaxation_and_ground_state": ["The learned potential PET-MAD, first guess at the structure, which DFT may not use (7 atoms): 10 s on 4 vCPUs (Intel Xeon).", "Our DFT code, r²SCAN+rVV10 single point, 5 runs (7 atoms): from 12 s (162 k-points, spin-polarised, light settings) to 49 s (480 k-points) on 4 vCPUs, summing to 2.0 min.", "Our DFT code, r²SCAN+rVV10 relaxation (7 atoms, 192 k-points, 6 steps): 38 s on 4 vCPUs (Intel Xeon 6975P-C).", "Our DFT code, r²SCAN+rVV10 single point with band energies (7 atoms, 240 k-points, bands at 315 k-points): 3 s on one H100 GPU.", "Our DFT code, r²SCAN+rVV10 single point with band energies, 2 runs (7 atoms, 240 k-points): 21 s (bands at 28 k-points) and 24 s (bands at 25 k-points) on 4 vCPUs (Intel Xeon).", "Our DFT code, r²SCAN+rVV10 single point with density of states (7 atoms, 100 k-points, 800-point k-mesh for the density of states): 57 s on 4 vCPUs (Intel Xeon).", "Our DFT code, r²SCAN+rVV10+SOC single point with density of states (7 atoms, 100 k-points, 800-point k-mesh for the density of states): 3.4 min on 16 vCPUs (Intel Xeon).", "Our DFT code, r²SCAN+rVV10+SOC single point with band energies (7 atoms, 100 k-points, bands at 13 k-points): 15 s on 16 vCPUs (Intel Xeon).", "Together these used 76 vCPU-minutes and 3 s of an H100."]}}